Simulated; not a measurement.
{"formula": "C12H10Cu3N36O2", "space_group": "P-1", "property": "band gap", "method": {"name": "HSE06, without phonons or spin–orbit coupling", "program": "dft", "known_error": "In our tests on nine magnetic oxides of copper, HSE06's gap was always wider than the measured one, by 1.4 eV on average."}, "notes": ["The least direct gap is taken within one spin.", "Excitations within a partly filled d shell can absorb light far below this gap.", "Coordinates of k are in the reciprocal axes of the conventional cell.", "The remaining notes are on the crystal's structure and ground state.", "r²SCAN binds monovalent Cu in oxides too weakly against divalent Cu and the metal, by about 0.1 eV for each Cu atom in our test against measurement. So it makes Cu₂O unstable against CuO and Cu, though the real one is stable.", "r²SCAN+rVV10 can choose the wrong magnetic order, or give one to a crystal that really has none."], "caution": "The crystal's structure or ground state is in some doubt; see the notes after the results.", "structure": {"cell": {"a": 6.278, "b": 7.895, "c": 13.385, "alpha": 73, "beta": 83.78, "gamma": 75.66}, "sites": [["Cu", "1a", 0, 0, 0], ["Cu", "2i", 0.1261, 0.1296, 0.227], ["C", "2i", 0.0314, 0.3789, 0.3633], ["C", "2i", 0.2073, 0.0749, 0.4729], ["C", "2i", 0.3289, 0.7404, 0.2641], ["C", "2i", 0.34, 0.8117, 0.4304], ["C", "2i", 0.3641, 0.8232, 0.594], ["C", "2i", 0.3841, 0.8204, 0.7716], ["O", "2i", 0.1511, 0.2463, 0.9994], ["N", "2i", 0.0303, 0.3514, 0.2695], ["N", "2i", 0.0646, 0.4498, 0.6381], ["N", "2i", 0.0735, 0.4862, 0.7921], ["N", "2i", 0.1112, 0.2546, 0.4538], ["N", "2i", 0.1278, 0.3701, 0.7373], ["N", "2i", 0.1861, 0.861, 0.8172], ["N", "2i", 0.2016, 0.853, 0.1134], ["N", "2i", 0.2141, 0.8928, 0.2033], ["N", "2i", 0.2232, 0.9213, 0.8954], ["N", "2i", 0.2374, 0.9889, 0.3969], ["N", "2i", 0.2657, 0.9991, 0.5716], ["N", "2i", 0.3023, 0.686, 0.1199], ["N", "2i", 0.3844, 0.6115, 0.2143], ["N", "2i", 0.3859, 0.7046, 0.3646], ["N", "2i", 0.4066, 0.7215, 0.5269], ["N", "2i", 0.4327, 0.7396, 0.6915], ["N", "2i", 0.4311, 0.916, 0.8986], ["N", "2i", 0.4627, 0.1477, 0.1793], ["H", "2i", 0.1034, 0.3058, 0.5167], ["H", "2i", 0.1127, 0.3492, -0.0625], ["H", "2i", 0.31, 0.2074, 0.9956], ["H", "2i", 0.468, 0.5742, 0.3987], ["H", "2i", 0.4927, 0.3991, 0.2831]], "relaxed_in": "r²SCAN+rVV10", "starting_structure": "a measured one from the Crystallography Open Database"}, "values": {"band_gap_eV": 3.15, "gap_type": "indirect", "valence_top_at": "zone-boundary point k = (0.5, 0.5, 0)", "conduction_bottom_at": "Γ", "least_direct_gap_eV": 3.25, "least_direct_gap_at": "Γ", "sizes_of_the_largest_moments_within_atomic_spheres_μB": {"Cu": 0.75}}, "ground_state": {"method": "r²SCAN+rVV10", "program": "dft", "energy_above_hull_meV_per_atom": 225, "band_gap_eV": 1.16, "magnetic_order": "ferrimagnetic", "kind_of_order_is_decided_in_this_method": false}, "notes_on_the_results": {"notes": ["Both edges belong to the minority spin.", "The remaining notes are on the crystal's structure and ground state.", "The magnetic order is undecided, since the lowest states are too close to rank with confidence."]}, "run_times": {"this_property": ["HSE06 single point with band energies (63 atoms, 18 k-points, bands at 8 k-points, spin-polarised): 92 s on 32 vCPUs (AMD EPYC)."]}}